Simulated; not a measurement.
{"subject": "A step of wet etching: the Si–N bond of Si(OH)₃–N(SiH₃)₂, attacked in water by water, helped by HF, with 3 further water molecules", "context": "The cluster is a free molecule that stands for one site of silicon nitride, with no lattice to hold it. The etchant is met in dilute HF. Clusters and etchants are crossed systematically, so this needn't be a workable etch, and one step's rate isn't a film's etch rate.", "cluster_smiles": "O[Si:1](O)(O)[N:2]([SiH3])[SiH3]", "etchant_smiles": "[OH2:3].F", "numbered_atoms": "1 is the centre, 2 leaves it, and 3 or an atom like it attacks. Protons on N, O, S and halogens are free to move, so the names are of the starting forms.", "total_charge": 0, "method": {"search": "A learned potential (OrbMol-v2), with a correction for the solvent that we fitted to DFT, searched at random for the complexes, intermediates and saddles, with protons passing directly or by way of the other molecules. It kept only paths on which the named etchant breaks the named bond, though a water may bind the centre too, and which leave the cluster's other bonds whole. So an attack by another of the molecules, on another bond or on a capping group may be faster. Most of that search ran on a quicker network that we taught to copy the potential, which then refined the lowest. All structures are closed shells, so no path by way of radicals, or of the solid's own electrons and holes, was searched.", "structures_and_vibrations": "B3LYP-D4 in PySCF, in a C-PCM continuum of water with SMD's radii (but at least 2 Å for metals), then converged the lowest candidates, followed each saddle downhill to both its ends by relaxations in short steps, and gave the vibrations, by differences of its forces. Its basis is def2-SVP on H to F, and def2-TZVP on heavier atoms without the main groups' f functions, with diffuse functions on N, chalcogens and halogens. Every structure, vibration and energy here is from DFT or beyond. ", "energies": "Final energies are single points by PySCF, in the def2-TZVPD basis with density fitting, in SMD's continuum of water at 25 °C, with SMD18's radii for Br and I and at least 2 Å for each metal. Elements past Kr have def2's scalar-relativistic core potentials, and there is no other relativity, no spin–orbit coupling and no counterpoise correction. The second continuum is C-PCM, with 1.2 times the van der Waals radii (1.32 Å for H, and at least 2.4 Å for metals) and no surface tensions. The values in a vacuum are on the same structures. There most ions with two or more negative charges don't bind their last electrons, which only the basis holds in. CCSD(T) is a composite estimate of its basis limit in a vacuum, with ωB97M-V's solvation energy added: Hartree–Fock in quadruple zeta, MP2's correlation extrapolated from triple and quadruple zeta (both by PySCF), and Psi4's DLPNO-CCSD(T) less its local MP2 in triple zeta, with its normal cut-offs, but for a tight one on pairs and looser ones on triples. The bases are jun-cc-pV(n+d)Z for H, B to F and Al to Cl, cc-pwCVnZ for the d block, and aug-cc-pwCVnZ less its highest diffuse shell for the heavier p block, with core potentials from Cu on. The d block's outer cores and the heavier p block's d shells are correlated, and other cores are frozen. On 14 small reactions of ours, the local approximation was 0.014 eV (0.6% of their mean size) from canonical CCSD(T) on average, and at most 0.04 eV (3%), and bound every complex a little too weakly.", "charges_and_bond_orders": "Charges, Wiberg's bond orders (both in intrinsic atomic orbitals) and frontier levels are ωB97M-V's in SMD. Atoms are numbered by their lines in that point's own structure, and angles are in degrees.", "free_energies": "A free energy adds to each method's energy the zero-point and thermal terms of a rigid rotor and harmonic oscillator, with Grimme's free-rotor entropy for soft modes, at 1 mol/L. Each state is the lowest arrangement that was found for it, with no symmetry number or entropy of conformers, so values are for one bond. Changes of conformer and of hydrogen bonds, the moves of protons away from an intermediate's centre or within the reactants' and products' complexes, and a metal's uptake of water are all taken to be fast.", "barriers_and_rates": "The barrier is the largest rise in free energy along the path, from the separate reactants, their complex, or any intermediate that is reached before that rise's top. B3LYP-D4, with estimated thermal terms, judges which minima off the path are so reached. But where such a minimum seemed deep enough to raise the barrier, and its way in lay within about 30 kJ/mol of that top, ωB97M-V at 25 °C settles it for all methods. Every method's barrier is along the path that is lowest by ωB97M-V, which needn't be its own lowest. Rates are Eyring's, with no tunnelling or recrossing. The continuum is that of pure water at 25 °C at every temperature, which is a rough stand-in for a hot or concentrated bath, and its own entropy is counted in the energy. Bringing molecules together costs a gas's entropy here, so a barrier from the separate reactants probably grows too fast with temperature, by roughly 15 kJ/mol in 100 K, and these rates give no reliable activation energy."}, "known_errors": "These calculations missed their check against measurements, in every method. On 31 measured rates of molecules in water, ωB97M-V's barriers are 13 kJ/mol (17%) off on average, which is over a hundredfold in rate. It orders 49 of 53 clearly different pairs of molecules' rates rightly, but its differences are about as far off as the measured ones are large. Against 19 etch rates of Si, Ge and their compounds, each taken as one site's barrier, it's 27 kJ/mol (30%) off, and orders only 16 of 21 clear pairs rightly, so it doesn't predict selectivities. Its 22 activation energies are 30 kJ/mol (51%) too low on average. No molecule tested an oxidation, fluoride's attack on Si, or any bond of Si or Ge but Si–O, and nothing tested HfO₂, ZrO₂, a low-k film or any III–V compound but AlN. For Si–N bonds, ωB97M-V's barriers are 38 kJ/mol (40%) too low on average against six etch rates of silicon nitride, and they wrongly make it faster than silica in dilute HF. Water's own path also runs in such a bath, so a barrier above water's doesn't mean that this etchant slows the step. In our own tests, three new searches in place of the one, with an earlier and less thorough way of following them up, moved 102 barriers by 4 kJ/mol (6%) on average, 13 of them by over 10, and by at most 26. Converging and vibrating the structures again in a triple-zeta basis on every atom moved 21 smaller cases' barriers by 1.2 kJ/mol (1.4%) on average, and by at most 4. The forces leave out the grid's response. Adding it, on a finer grid, moved 34 structures' free energies by 0.3 kJ/mol on average (0.4% of a typical barrier), and by at most 3.", "separate_reactants": {"about": "The zero of every level is the cluster alone at 1 mol/L, and the etchant together with its waters at 1 mol/L, each in the continuum.", "cluster": {"centre": "Si2", "centre's_charge": 1.9, "centre's_neighbours": [{"atoms": "Si2–N5", "group": "N(Si)(Si), which leaves", "length_ang": 1.715, "bond_order": 0.74, "charge": -1.35, "hydrogen_bonds_accepted": 0}, {"atoms": "Si2–O1", "group": "OH", "length_ang": 1.641, "bond_order": 0.75, "charge": -0.9, "hydrogen_bonds_accepted": 0, "angle_from_the_leaving_atom": 103}, {"atoms": "Si2–O3", "group": "OH", "length_ang": 1.64, "bond_order": 0.75, "charge": -0.91, "hydrogen_bonds_accepted": 0, "angle_from_the_leaving_atom": 114}, {"atoms": "Si2–O4", "group": "OH", "length_ang": 1.64, "bond_order": 0.75, "charge": -0.91, "hydrogen_bonds_accepted": 0, "angle_from_the_leaving_atom": 114}], "highest_filled_eV": -9.952, "lowest_empty_eV": 0.668}, "etchant_with_its_waters": {"molecules": "HF + 4 H₂O", "highest_filled_eV": -11.544, "imaginary_modes_counted_as_real_per_cm": ["13i"]}}, "mechanism": "associative: the centre takes a new group, and the bond breaks afterwards", "lowest_path_found": [{"point": "the reactants' complex", "molecules": "Si₃H₉NO₃ + HF + 4 H₂O", "free_energy_at_25_C_kJ_per_mol": {"ωB97M-V": 22.4, "PBE0-D3(BJ)": 16.4, "r²SCAN-D4": 12.3, "LC-ωPBE-D3(BJ)": 22.9, "ωB97M-V in C-PCM": 23.4}, "energy_without_thermal_terms_by_ωB97M-V_kJ_per_mol": -41.8, "centre": "Si2", "centre's_charge": 1.88, "centre's_neighbours": [{"atoms": "Si2–N5", "group": "N(Si)(Si), which leaves", "length_ang": 1.715, "bond_order": 0.75, "charge": -1.35, "hydrogen_bonds_accepted": 0}, {"atoms": "Si2–O1", "group": "OH", "length_ang": 1.655, "bond_order": 0.71, "charge": -0.88, "hydrogen_bonds_accepted": 1, "angle_from_the_leaving_atom": 112}, {"atoms": "Si2–O3", "group": "OH", "length_ang": 1.637, "bond_order": 0.75, "charge": -0.9, "hydrogen_bonds_accepted": 1, "angle_from_the_leaving_atom": 106}, {"atoms": "Si2–O4", "group": "OH", "length_ang": 1.629, "bond_order": 0.78, "charge": -0.93, "hydrogen_bonds_accepted": 0, "angle_from_the_leaving_atom": 111}]}, {"point": "saddle 1", "what": "Between the two ends of its descents, Si2–O10 forms.", "unstable_mode_per_cm": "84i", "that_mode_mostly_changes": ["Si2–O10"], "free_energy_at_25_C_kJ_per_mol": {"ωB97M-V": 80.5, "PBE0-D3(BJ)": 84.8, "r²SCAN-D4": 77.3, "LC-ωPBE-D3(BJ)": 84.6, "ωB97M-V in C-PCM": 80.2}, "energy_without_thermal_terms_by_ωB97M-V_kJ_per_mol": 4.6, "centre": "Si2", "centre's_charge": 1.86, "centre's_neighbours": [{"atoms": "Si2–N5", "group": "NH(Si)(Si), which leaves", "length_ang": 1.884, "bond_order": 0.5, "charge": -1.09, "hydrogen_bonds_accepted": 0}, {"atoms": "Si2–O1", "group": "OH", "length_ang": 1.608, "bond_order": 0.81, "charge": -0.93, "hydrogen_bonds_accepted": 0, "angle_from_the_leaving_atom": 99}, {"atoms": "Si2–O3", "group": "OH", "length_ang": 1.62, "bond_order": 0.79, "charge": -0.92, "hydrogen_bonds_accepted": 0, "angle_from_the_leaving_atom": 96}, {"atoms": "Si2–O4", "group": "OH", "length_ang": 1.636, "bond_order": 0.76, "charge": -0.91, "hydrogen_bonds_accepted": 0, "angle_from_the_leaving_atom": 95}, {"atoms": "Si2–O10", "group": "OH₂", "length_ang": 2.48, "bond_order": 0.16, "charge": -0.77, "hydrogen_bonds_accepted": 0, "angle_from_the_leaving_atom": 173}]}, {"point": "intermediate 1", "what": "an adduct", "molecules": "Si₃H₁₂NO₄⁺ + F⁻ + 3 H₂O", "free_energy_at_25_C_kJ_per_mol": {"ωB97M-V": 58.0, "PBE0-D3(BJ)": 61.4, "r²SCAN-D4": 53.4, "LC-ωPBE-D3(BJ)": 59.0, "ωB97M-V in C-PCM": 57.9}, "energy_without_thermal_terms_by_ωB97M-V_kJ_per_mol": -22.3, "centre": "Si2", "centre's_charge": 1.85, "centre's_neighbours": [{"atoms": "Si2–N5", "group": "NH(Si)(Si), which leaves", "length_ang": 2.01, "bond_order": 0.4, "charge": -1.09, "hydrogen_bonds_accepted": 0}, {"atoms": "Si2–O1", "group": "OH", "length_ang": 1.66, "bond_order": 0.71, "charge": -0.9, "hydrogen_bonds_accepted": 0, "angle_from_the_leaving_atom": 86}, {"atoms": "Si2–O3", "group": "OH", "length_ang": 1.654, "bond_order": 0.72, "charge": -0.92, "hydrogen_bonds_accepted": 0, "angle_from_the_leaving_atom": 87}, {"atoms": "Si2–O4", "group": "OH", "length_ang": 1.644, "bond_order": 0.75, "charge": -0.93, "hydrogen_bonds_accepted": 0, "angle_from_the_leaving_atom": 88}, {"atoms": "Si2–O10", "group": "OH₂", "length_ang": 1.849, "bond_order": 0.47, "charge": -0.73, "hydrogen_bonds_accepted": 0, "angle_from_the_leaving_atom": 176}]}, {"point": "saddle 2", "what": "Between the two ends of its descents, Si2–N5 breaks and H24 moves from O12 to F9.", "unstable_mode_per_cm": "184i", "that_mode_mostly_changes": ["Si2–N5"], "free_energy_at_25_C_kJ_per_mol": {"ωB97M-V": 48.6, "PBE0-D3(BJ)": 57.4, "r²SCAN-D4": 47.1, "LC-ωPBE-D3(BJ)": 56.0, "ωB97M-V in C-PCM": 49.0}, "energy_without_thermal_terms_by_ωB97M-V_kJ_per_mol": -15.3, "note": "By ωB97M-V, with the thermal terms, it lies under a neighbouring minimum, and so is no barrier from that side.", "centre": "Si2", "centre's_charge": 1.88, "centre's_neighbours": [{"atoms": "Si2–N5", "group": "NH(Si)(Si), which leaves", "length_ang": 2.339, "bond_order": 0.22, "charge": -1.13, "hydrogen_bonds_accepted": 0}, {"atoms": "Si2–O1", "group": "OH", "length_ang": 1.649, "bond_order": 0.73, "charge": -0.91, "hydrogen_bonds_accepted": 0, "angle_from_the_leaving_atom": 80}, {"atoms": "Si2–O3", "group": "OH", "length_ang": 1.643, "bond_order": 0.75, "charge": -0.93, "hydrogen_bonds_accepted": 0, "angle_from_the_leaving_atom": 82}, {"atoms": "Si2–O4", "group": "OH", "length_ang": 1.64, "bond_order": 0.74, "charge": -0.92, "hydrogen_bonds_accepted": 0, "angle_from_the_leaving_atom": 82}, {"atoms": "Si2–O12", "group": "OH", "length_ang": 1.743, "bond_order": 0.57, "charge": -0.8, "hydrogen_bonds_accepted": 1, "angle_from_the_leaving_atom": 178}], "other_changing_bonds": [{"atoms": "F9–H24", "length_ang": 1.095, "bond_order": 0.45}, {"atoms": "O12–H24", "length_ang": 1.254, "bond_order": 0.37}]}, {"point": "the products' complex", "molecules": "SiH₄O₄ + Si₂H₇N + HF + 3 H₂O", "free_energy_at_25_C_kJ_per_mol": {"ωB97M-V": 0.9, "PBE0-D3(BJ)": -3.8, "r²SCAN-D4": -9.0, "LC-ωPBE-D3(BJ)": 4.4, "ωB97M-V in C-PCM": 1.4}, "energy_without_thermal_terms_by_ωB97M-V_kJ_per_mol": -62.3, "centre": "Si2", "centre's_charge": 1.95, "centre's_neighbours": [{"atoms": "Si2–N5", "group": "NH(Si)(Si), which leaves", "length_ang": 3.997, "bond_order": 0, "charge": -1.17, "hydrogen_bonds_accepted": 1}, {"atoms": "Si2–O1", "group": "OH", "length_ang": 1.633, "bond_order": 0.75, "charge": -0.92, "hydrogen_bonds_accepted": 0}, {"atoms": "Si2–O3", "group": "OH", "length_ang": 1.65, "bond_order": 0.7, "charge": -0.89, "hydrogen_bonds_accepted": 1}, {"atoms": "Si2–O4", "group": "OH", "length_ang": 1.626, "bond_order": 0.79, "charge": -0.94, "hydrogen_bonds_accepted": 0}, {"atoms": "Si2–O11", "group": "OH", "length_ang": 1.629, "bond_order": 0.75, "charge": -0.92, "hydrogen_bonds_accepted": 1}]}], "barrier": {"at_25_C_kJ_per_mol": {"ωB97M-V": 80.5, "PBE0-D3(BJ)": 84.8, "r²SCAN-D4": 77.3, "LC-ωPBE-D3(BJ)": 84.6, "ωB97M-V in C-PCM": 80.2}, "range_over_the_methods_kJ_per_mol": 7.5, "that_range_as_percent_of_ωB97M-V's_barrier": 9, "by_ωB97M-V_it_runs": "from the separate reactants to saddle 1", "its_parts_by_ωB97M-V_kJ_per_mol": {"energy_in_a_vacuum": -4.0, "the_continuum": 8.6, "zero_point_energy": 15.9, "thermal_enthalpy": -4.0, "minus_T_times_entropy": 64.0}, "the_same_rise_by_the_structures'_B3LYP-D4_kJ_per_mol": 79.3}, "rates": [{"celsius": 25, "barrier_by_ωB97M-V_kJ_per_mol": 80.5, "log10_of_the_rate_per_second_with_1_mol_per_L_of_etchant": {"ωB97M-V": -1.3, "PBE0-D3(BJ)": -2.1, "r²SCAN-D4": -0.7, "LC-ωPBE-D3(BJ)": -2.0, "ωB97M-V in C-PCM": -1.3}, "log10_of_the_dilute_rate_constant_from_the_separate_reactants_by_ωB97M-V_L_per_mol_s": -1.3}, {"celsius": 80, "barrier_by_ωB97M-V_kJ_per_mol": 92.6, "log10_of_the_rate_per_second_with_1_mol_per_L_of_etchant": {"ωB97M-V": -0.8, "PBE0-D3(BJ)": -1.5, "r²SCAN-D4": -0.3, "LC-ωPBE-D3(BJ)": -1.4, "ωB97M-V in C-PCM": -0.8}}], "net_reaction": {"about": "That bond's reaction with the neutral reagent, between separate molecules in the continuum with no explicit water, each at 1 mol/L but for water, which is pure. Against eight measured equilibria, ωB97M-V's net reactions are 28 kJ/mol (109%) too favourable for the four in which HF replaces a borate's OH, and 6 (47%) off on average for the rest.", "smiles": "O + O[Si](O)(O)N([SiH3])[SiH3] >> O[Si](O)(O)O + [SiH3]N[SiH3]", "free_energy_at_25_C_kJ_per_mol": {"ωB97M-V": -39.7, "PBE0-D3(BJ)": -37.3, "r²SCAN-D4": -43.1, "LC-ωPBE-D3(BJ)": -34.2, "CCSD(T)": -39.4, "ωB97M-V in C-PCM": -42.1}, "energy_without_thermal_terms_by_ωB97M-V_kJ_per_mol": -20.1}, "other_saddles_or_held_points": {"about": "These are the structures' own B3LYP-D4 energies, with no thermal terms, above the reactants' complex. None is on the paths above.", "list": [{"between": ["the products' complex", "an adduct"], "is_a_saddle": true, "energy_kJ_per_mol": 45.5, "changing_bonds_ang": ["Si–N 2.34"]}, {"between": ["the reactants' complex", "an adduct"], "is_a_saddle": true, "energy_kJ_per_mol": 65.0, "changing_bonds_ang": ["Si–O 2.26"]}]}, "starts_in_the_search": 9559, "series": ["Si–N(SiH₃)₂, with NH₂ or OH on the centre, in which what changes is the number of OH groups on the centre", "Si(OH)₃ bound to N, in which what changes is the group that leaves", "Si(OH)₃ bound to SiH₃ through a bridge, in which what changes is the bridge", "Si(OH)₃–N(SiH₃)₂ with each etchant"], "structures_ang": {"the separate cluster": ["O 1.370 1.654 0.759", "Si 0.498 1.068 -0.501", "O 1.405 0.837 -1.848", "O -0.605 2.141 -1.068", "N -0.192 -0.372 0.126", "Si 0.093 -0.876 1.779", "Si -1.209 -1.384 -0.876", "H 1.863 2.482 0.658", "H 2.133 0.199 -1.802", "H -1.312 2.427 -0.471", "H 1.529 -1.132 2.041", "H -0.408 0.120 2.756", "H -0.659 -2.144 1.958", "H -0.630 -2.744 -1.007", "H -2.565 -1.513 -0.288", "H -1.310 -0.761 -2.216"], "the reactants' complex": ["O -1.646 0.138 -1.165", "Si -0.061 0.256 -0.704", "O 0.089 1.145 0.663", "O 0.417 -1.289 -0.508", "N 0.892 1.053 -1.886", "Si 1.098 0.377 -3.485", "Si 1.712 2.550 -1.501", "O 1.901 0.234 2.596", "F -1.817 1.036 2.416", "O -3.202 -1.748 0.126", "O 0.538 -2.053 2.095", "O -2.013 -1.306 2.454", "H -2.111 0.941 -1.447", "H -0.661 1.167 1.321", "H 0.466 -1.666 0.405", "H 0.681 1.350 -4.524", "H 0.257 -0.839 -3.586", "H 2.515 0.014 -3.736", "H 2.446 2.948 -2.729", "H 0.760 3.627 -1.141", "H 2.686 2.381 -0.397", "H -1.083 -1.656 2.379", "H 1.392 0.676 1.880", "H -3.031 -2.618 -0.269", "H 2.823 0.248 2.297", "H -2.699 -1.108 -0.430", "H 0.916 -2.883 2.423", "H 1.135 -1.321 2.401", "H -2.473 -1.553 1.595", "H -1.928 -0.101 2.457"], "saddle 1": ["O -1.285 0.367 0.657", "Si 0.223 0.918 0.568", "O 1.385 -0.047 -0.016", "O 0.430 2.541 0.534", "N 0.706 0.732 2.379", "Si -0.187 -0.654 3.193", "Si 2.517 0.659 2.670", "O -0.749 -2.650 -2.257", "F -2.407 -1.182 -0.919", "O -0.225 1.420 -1.819", "O 1.210 -0.848 -2.548", "O -2.855 0.897 -2.411", "H 0.376 1.595 2.841", "H 1.395 -0.365 -0.960", "H 0.283 2.939 -0.339", "H 0.585 -0.923 4.427", "H -0.125 -1.806 2.279", "H -1.549 -0.197 3.508", "H 2.904 -0.752 2.492", "H 3.177 1.571 1.721", "H 2.707 1.097 4.067", "H 0.533 -1.580 -2.533", "H -1.418 -2.105 -1.750", "H -1.200 -2.917 -3.071", "H -1.174 1.300 -2.073", "H 0.263 0.757 -2.348", "H 1.972 -1.172 -3.050", "H -1.717 -0.282 -0.006", "H -2.783 0.042 -1.904", "H -2.989 0.640 -3.335"], "intermediate 1": ["O 0.625 2.356 0.348", "Si 0.117 0.778 0.265", "O -1.459 0.367 0.552", "O 1.278 -0.379 0.131", "N 0.373 0.726 2.258", "Si -0.037 2.288 3.077", "Si -0.442 -0.711 2.997", "O -1.293 -2.628 -2.327", "F -2.300 -0.262 -1.904", "O -0.215 0.920 -1.549", "O 1.323 -2.040 -2.045", "O 1.701 0.357 -3.239", "H 1.387 0.590 2.369", "H -1.986 0.093 -0.234", "H 1.310 -0.954 -0.671", "H -0.297 1.950 4.499", "H -1.268 2.832 2.479", "H 1.116 3.200 2.995", "H -1.817 -0.309 3.353", "H -0.405 -1.859 2.076", "H 0.318 -1.027 4.229", "H 1.866 -2.841 -2.011", "H -1.624 -3.223 -1.637", "H -1.737 -1.752 -2.154", "H 0.520 0.768 -2.223", "H -1.086 0.432 -1.850", "H 0.378 -2.339 -2.157", "H 0.540 2.874 -0.466", "H 1.426 0.393 -4.168", "H 1.689 -0.600 -2.993"], "saddle 2": ["O -0.418 1.214 -1.125", "Si 0.011 0.068 -0.019", "O -0.333 0.341 1.564", "O 1.327 -0.864 -0.319", "N 1.663 1.665 0.417", "Si 3.065 1.420 -0.642", "Si 0.951 3.287 0.453", "O -2.869 0.222 -2.096", "F -1.548 -3.169 0.661", "O -1.905 -1.505 2.859", "O 0.908 -3.561 -0.588", "O -1.228 -1.097 -0.398", "H -1.261 1.051 -1.597", "H -0.965 -0.285 1.997", "H 1.176 -1.830 -0.473", "H 3.926 0.353 -0.095", "H 2.614 1.127 -2.017", "H 3.854 2.682 -0.686", "H 1.780 4.164 1.320", "H 0.983 3.824 -0.925", "H -0.424 3.263 0.991", "H -3.010 -0.097 -3.002", "H -3.722 0.589 -1.813", "H -1.429 -2.206 0.153", "H -1.881 -2.237 2.210", "H -2.844 -1.275 2.941", "H 1.567 -4.058 -0.080", "H 0.075 -3.652 -0.081", "H -1.966 -0.798 -0.980", "H 1.900 1.364 1.369"], "the products' complex": ["O -2.607 0.194 2.058", "Si -1.077 0.716 1.828", "O -1.149 1.864 0.645", "O -0.496 1.314 3.224", "N -0.748 -1.392 -1.552", "Si -2.454 -1.432 -1.905", "Si 0.491 -2.353 -2.310", "O 2.169 1.647 3.186", "F 2.373 1.443 -1.382", "O 2.442 0.062 0.933", "O -0.170 -0.497 1.227", "O 0.018 1.357 -1.759", "H -2.792 -0.421 2.784", "H -1.590 2.709 0.822", "H 0.484 1.491 3.271", "H -3.077 -0.188 -1.393", "H -2.612 -1.519 -3.376", "H -3.150 -2.590 -1.284", "H 1.809 -1.722 -2.059", "H 0.541 -3.749 -1.800", "H 0.211 -2.392 -3.765", "H 2.402 1.131 2.379", "H 2.446 2.556 2.997", "H -0.556 -1.209 -0.553", "H 3.076 -0.670 0.901", "H 2.529 0.539 0.075", "H 0.808 -0.352 1.115", "H 1.337 1.409 -1.559", "H -0.420 1.652 -0.921", "H -0.237 0.401 -1.828"]}, "run_times": ["search by a learned potential (OrbMol-v2) plus a model of solvation (30 atoms): 614 s on 32 vCPUs (Intel Xeon).", "convergence of saddles, with the descents to their ends, by B3LYP-D4 in C-PCM water, in PySCF, 5 runs (30 atoms): 498 to 3,144 s each on 16 vCPUs (AMD EPYC, Intel Xeon).", "relaxation of the lowest candidates by B3LYP-D4 in C-PCM water, in PySCF, 4 runs (30 atoms): 246 to 668 s each on 16 vCPUs (AMD EPYC, Intel Xeon).", "vibrations by B3LYP-D4 in C-PCM water, in PySCF, 5 runs (30 atoms): 610 to 803 s each on 32 vCPUs (AMD EPYC).", "def2-TZVPD single points in PySCF, in four functionals in SMD water, and in ωB97M-V also in C-PCM and a vacuum, 8 runs (30 atoms): 547 to 754 s each on 8 vCPUs (AMD EPYC, Intel Xeon).", "search by a learned potential (OrbMol-v2) plus a model of solvation, 3 runs (14 to 16 atoms): 142 to 386 s each on 16 vCPUs (AMD EPYC, Intel Xeon).", "relaxation of the lowest candidates by B3LYP-D4 in C-PCM water, in PySCF, 6 runs (3 to 16 atoms): 17 to 279 s each on 4 vCPUs (AMD EPYC, Intel Xeon).", "vibrations by B3LYP-D4 in C-PCM water, in PySCF (16 atoms): 222 s on 16 vCPUs (Intel Xeon).", "vibrations by B3LYP-D4 in C-PCM water, in PySCF, 5 runs (3 to 14 atoms): 7 to 233 s each on 4 vCPUs (AMD EPYC).", "def2-TZVPD single points in PySCF, in four functionals in SMD water, and in ωB97M-V also in C-PCM and a vacuum, 6 runs (3 to 16 atoms): 18 to 285 s each on 4 vCPUs (AMD EPYC, Intel Xeon).", "search by a learned potential (OrbMol-v2) plus a model of solvation, 3 runs (3 to 10 atoms): 10 to 208 s each on 4 vCPUs (AMD EPYC)."]}